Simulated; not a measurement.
{"formula": "Zr3Ti3SiAs2", "space_group": "P-62m", "property": "surface energy and work function", "of": {"face": "(0 0 0 1)", "terminations": ["Zr3Si, with Ti3As2 at 1.89 Å beneath it as cut", "Ti3As2, with Zr3Si at 1.89 Å beneath it as cut"]}, "method": {"name": "r²SCAN on a slab", "program": "dft", "known_error": "In our r²SCAN tests, work functions were 0.2 eV too low on average and up to 0.7 (37 faces of 16 crystals), and five elements' mean surface energies within 21% of measurement; compounds' are untested."}, "notes": ["The surface stress is rough: in our test on one face of a metal, it went from 0.8 to 1.9 N/m with the mesh and the thickness.", "The cut breaks 21.5 Zr–Ti (3.09 to 3.11 Å), 14.3 Zr–As (2.83 Å) and 7.2 Ti–Si (2.53 Å) bonds per nm², for the two new faces together.", "The slab's two sides differ, so its energy and stress are their means, and any pair of numbers is in the order of the terminations.", "The slab is bare and stoichiometric. A learned potential (PET-OMat) chose its cut and starting positions, from which r²SCAN relaxed it, with its middle held. A reconstruction may have been missed, and no other thickness was tried."], "values": {"mean_surface_energy_J_per_m2": 2.16, "work_function_eV": [3.56, 3.89], "mean_tensile_surface_stress_averaged_over_directions_N_per_m": 2.3, "outer_atoms_move_out_from_slab_middle_A": [{"Zr": -0.12, "Si": 0.06}, {"Ti": -0.04, "As": 0.02}]}, "structure": {"cell": {"a": 6.959, "c": 3.779}, "sites": [["Zr", "3f", 0.4066, 0, 0], ["Ti", "3g", 0.7584, 0, 0.5], ["Si", "1a", 0, 0, 0], ["As", "2d", "1/3", "2/3", 0.5]], "relaxed_in": "r²SCAN", "starting_structure": "a guess, made by putting other elements into another crystal's structure, and relaxing or resizing it with learned potentials", "slab": {"atoms": 27, "thickness_A": 11.3, "surface_cell": {"a": 6.96, "b": 6.96, "gamma": 120.0}}}, "ground_state": {"method": "r²SCAN", "program": "dft", "energy_above_hull_meV_per_atom": 0, "magnetic_order": "none"}, "run_times": {"this_property": ["The learned potential PET-OMat, first guess at the structure, which DFT may not use (9 atoms): 8 s on 4 vCPUs (AMD EPYC).", "The learned potential PET-OMat, screening and relaxations of candidate slabs, 3 runs (at most 112 atoms): from 25 s (1 face) to 2.5 min (10 faces) on 16 vCPUs, summing to 4.3 min.", "r²SCAN relaxation in a fixed cell, 3 runs (27 atoms, cell with vacuum, 5 steps): from 18 s (36 k-points) to 63 s (60 k-points) on 16 vCPUs, summing to 2.3 min.", "r²SCAN single point, 3 runs (27 atoms, cell with vacuum): from 28 s (75 k-points) to 39 s (120 k-points) on 16 vCPUs, summing to 99 s.", "r²SCAN single point, 3 runs (9 atoms): from 39 s (1,152 k-points) to 2.9 min (1,425 k-points) on 4 vCPUs (Intel Xeon), summing to 6.2 min.", "Together these used 2.6 vCPU-hours.", "These runs were for 3 cuts of its faces together."]}}